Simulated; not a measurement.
{"material": "amorphous Si₆₁Zr₃₉ oxide", "family": "optical oxide films and glasses", "design": {"base": "Si", "second": "Zr", "second_percent": 39, "third": null, "third_percent": 0, "fourth": null, "fourth_percent": 0}, "nominal_atomic_percent": {"O": 66.67, "Si": 20.33, "Zr": 13.0}, "method": "One cell of this glass, which learned potentials quenched from the melt and DFT then relaxed. One cell's values scatter about the glass's. Springs kept the hot anions from pairing. So fast a quench leaves more disorder than a real glass has, and the composition may really crystallise or unmix. VASP then calculated the cells in r²SCAN+rVV10 at one k-point, without spin. A cell counts as relaxed if no force is over 0.15 eV/Å. A learned potential proposes how the ions follow a strain or a field, and directions in which it slides are pinned. That can leave one cell's modulus a fifth too high. The moduli are Voigt's averages, an upper bound. Neighbours are counted within 1.32 times the cation's usual distance to its three nearest anions, and their means are over the cations. The mean bond length averages each kind of bond's median. The formation energy is from the elements' crystals and molecules, whose runs had their own cutoff and k-meshes, with no correction. The electrons' responses are plain r²SCAN's. The spectrum is of independent electrons on a finer mesh, with the empty bands raised by HSE06's shift. Tauc's line is fitted where α is 30,000 to 200,000 per cm, and no gap is given where it ends well below the cells' lowest transitions. The index is at 633 nm, from ε∞ in a finite field, with that spectrum's dispersion.", "check_against_measurements": {"summary": "Against measurements on dense films and bulk glasses of oxides and oxynitrides, this method's mean error, and its root-mean-square error in a change, were: density 1% low and 5% (45 cases); Young's modulus 18% low and 21% (29 cases); index 1% high and 3% (34 cases); dielectric constant κ 3% low and 37% (76 cases); Tauc gap 13% low and 23% (31 cases, and 1 with no value). Over amorphous materials of all sorts, they were 1% high and 2% for 50 bond lengths, and 1% high and 13% for 53 coordination numbers. No formation energy or thermal conductivity was compared.", "properties": {"density": {"bar": "met", "least_change_taken_as_resolved": "12%"}, "Young's modulus": {"bar": "missed, with an error in a change of 21% (23% among films), against a bar of 11% and 64% for predicting no change", "least_change_taken_as_resolved": "26%"}, "refractive index": {"bar": "missed, with an error in a change of 4.1% among films, against a bar of 3.5% and 19% for predicting no change", "least_change_taken_as_resolved": "7%"}, "dielectric constant κ": {"bar": "missed, with an error in a change of 37% (45% among films), against a bar of 15% and 90% for predicting no change", "least_change_taken_as_resolved": "57%"}, "Tauc gap": {"bar": "missed, with an error in a change of 23%, against a bar of 9% and 39% for predicting no change", "least_change_taken_as_resolved": "26%"}, "mean bond length": {"bar": "missed, with an error in a change of 2.7% among films, against a bar of 2% and 22% for predicting no change", "least_change_taken_as_resolved": "4%"}, "mean coordination number": {"bar": "missed, with an error in a change of 13% (15% among films), against a bar of 10% and 69% for predicting no change", "least_change_taken_as_resolved": "17%"}}}, "known_limit": "In the comparison with measurements, five of nine films with much La or Zr had a calculated κ of 1.6 to 1.8 times the measured one, though two of LaLuO₃ had a third too little. So a rise in κ that comes from adding either may not be real.", "atoms_in_the_cell": {"O": 66, "Si": 20, "Zr": 13}, "density_g_per_cm3": 3.365, "youngs_modulus_gpa": 66.148, "mean_coordination": 4.697, "mean_bond_length_angstrom": 1.848, "formation_energy_ev_per_atom": -3.196, "bulk_modulus_gpa": 51.579, "shear_modulus_gpa": 25.714, "failures": [], "structure_from_the_learned_potential": {"cubic_cell_side_angstrom": 11.17, "positions_angstrom": {"O": [[1.891, 11.092, 2.623], [1.12, 10.68, 5.931], [7.827, 11.079, 5.116], [7.349, 6.364, 7.362], [8.31, 5.341, 4.242], [8.948, 1.584, 9.718], [10.974, 0.447, 0.47], [6.67, 8.956, 0.533], [4.719, 6.957, 4.806], [0.639, 4.146, 5.713], [1.801, 5.964, 7.624], [5.706, 4.471, 4.776], [1.81, 7.359, 9.81], [3.708, 10.642, 4.991], [6.901, 3.104, 10.766], [1.958, 6.419, 4.922], [8.19, 10.18, 9.954], [0.101, 3.331, 8.801], [8.819, 0.056, 7.607], [10.08, 9.348, 5.188], [10.947, 6.547, 0.745], [8.964, 7.896, 10.895], [5.058, 0.41, 1.426], [9.459, 4.441, 7.23], [10.796, 5.996, 8.967], [2.875, 3.922, 8.895], [9.828, 1.492, 5.633], [3.076, 2.479, 4.137], [6.424, 10.277, 3.053], [4.817, 6.715, 7.917], [3.071, 10.613, 7.656], [4.383, 3.791, 10.888], [1.066, 5.246, 2.61], [0.496, 8.268, 7.713], [6.566, 0.774, 8.825], [0.632, 2.126, 3.968], [8.605, 6.412, 1.848], [10.409, 6.841, 5.745], [9.317, 2.691, 3.389], [6.191, 5.492, 9.749], [7.481, 8.229, 4.526], [3.657, 5.288, 3.209], [3.291, 4.331, 6.008], [6.802, 7.995, 9.29], [1.784, 4.728, 0.065], [2.84, 8.421, 6.19], [10.142, 0.162, 3.289], [7.419, 2.06, 6.713], [5.753, 3.281, 8.508], [1.978, 1.719, 6.754], [9.274, 2.801, 0.76], [9.037, 4.265, 9.808], [6.192, 6.153, 2.789], [2.289, 7.028, 1.172], [1.038, 9.175, 0.401], [4.299, 8.61, 2.878], [4.892, 1.643, 6.769], [0.752, 0.322, 8.648], [7.456, 4.011, 2.167], [1.2, 8.61, 3.553], [9.81, 8.772, 2.093], [7.519, 1.313, 1.995], [5.27, 9.333, 6.449], [5.682, 1.628, 3.801], [2.036, 2.246, 10.727], [3.634, 8.931, 11.12]], "Si": [[8.112, 0.299, 9.031], [1.659, 0.213, 7.321], [6.145, 0.694, 2.602], [0.871, 6.962, 8.541], [5.739, 3.96, 9.988], [6.309, 6.63, 8.554], [8.363, 2.688, 2.115], [7.649, 8.722, 10.443], [7.689, 5.494, 2.787], [2.794, 3.671, 10.465], [9.619, 7.427, 1.13], [8.461, 0.869, 6.235], [3.718, 9.803, 6.41], [10.143, 4.539, 8.662], [5.098, 5.635, 3.855], [1.155, 5.777, 1.105], [10.287, 1.61, 4.078], [6.132, 1.913, 7.739], [8.478, 2.958, 10.532], [2.205, 8.211, 11.104]], "Zr": [[2.668, 7.357, 3.302], [0.543, 8.314, 5.66], [2.112, 0.656, 4.38], [4.775, 2.755, 5.13], [5.686, 8.923, 4.54], [0.309, 1.517, 10.132], [8.759, 9.703, 3.928], [3.453, 6.415, 6.544], [8.785, 5.882, 6.056], [1.699, 3.651, 7.313], [1.833, 4.253, 4.226], [0.271, 10.275, 1.85], [4.984, 9.608, 1.243]]}}, "structure_relaxed_by_dft": {"cubic_cell_side_angstrom": 11.143, "positions_angstrom": {"O": [[1.924, 11.056, 2.608], [1.117, 10.636, 5.904], [7.811, 11.058, 5.092], [7.316, 6.34, 7.361], [8.32, 5.34, 4.204], [8.938, 1.594, 9.696], [10.947, 0.448, 0.49], [6.67, 8.931, 0.562], [4.723, 6.931, 4.813], [0.633, 4.125, 5.701], [1.771, 5.945, 7.588], [5.727, 4.467, 4.778], [1.813, 7.319, 9.779], [3.731, 10.609, 4.995], [6.878, 3.089, 10.744], [1.95, 6.394, 4.895], [8.168, 10.176, 9.954], [0.1, 3.343, 8.779], [8.788, 0.06, 7.589], [10.037, 9.315, 5.164], [10.922, 6.533, 0.728], [8.951, 7.881, 10.839], [5.047, 0.413, 1.429], [9.422, 4.427, 7.199], [10.742, 6.006, 8.938], [2.884, 3.927, 8.86], [9.818, 1.499, 5.632], [3.089, 2.471, 4.127], [6.419, 10.247, 3.054], [4.784, 6.707, 7.916], [3.044, 10.57, 7.661], [4.369, 3.774, 10.871], [1.06, 5.224, 2.594], [0.508, 8.277, 7.697], [6.552, 0.796, 8.817], [0.649, 2.119, 3.95], [8.576, 6.379, 1.798], [10.388, 6.815, 5.768], [9.301, 2.688, 3.388], [6.17, 5.501, 9.757], [7.456, 8.196, 4.513], [3.656, 5.27, 3.205], [3.281, 4.315, 5.991], [6.768, 8.007, 9.266], [1.769, 4.709, 0.048], [2.839, 8.393, 6.159], [10.135, 0.156, 3.292], [7.392, 2.067, 6.688], [5.746, 3.308, 8.477], [1.973, 1.694, 6.725], [9.263, 2.806, 0.76], [9.005, 4.273, 9.788], [6.178, 6.151, 2.773], [2.285, 7.005, 1.167], [1.042, 9.153, 0.387], [4.278, 8.593, 2.884], [4.863, 1.628, 6.77], [0.713, 0.318, 8.622], [7.42, 3.989, 2.16], [1.19, 8.6, 3.529], [9.783, 8.739, 2.084], [7.525, 1.289, 1.985], [5.272, 9.299, 6.475], [5.691, 1.625, 3.805], [2.035, 2.227, 10.687], [3.64, 8.895, 11.073]], "Si": [[8.094, 0.31, 9.017], [1.634, 0.197, 7.305], [6.144, 0.689, 2.601], [0.858, 6.952, 8.511], [5.723, 3.962, 9.972], [6.278, 6.63, 8.554], [8.348, 2.678, 2.113], [7.629, 8.713, 10.423], [7.67, 5.479, 2.758], [2.787, 3.655, 10.429], [9.592, 7.407, 1.104], [8.442, 0.875, 6.216], [3.719, 9.77, 6.423], [10.103, 4.543, 8.635], [5.098, 5.621, 3.851], [1.147, 5.756, 1.09], [10.273, 1.606, 4.075], [6.112, 1.924, 7.726], [8.453, 2.964, 10.51], [2.207, 8.18, 11.067]], "Zr": [[2.655, 7.338, 3.284], [0.529, 8.304, 5.646], [2.131, 0.65, 4.369], [4.783, 2.756, 5.134], [5.66, 8.906, 4.553], [0.287, 1.514, 10.116], [8.721, 9.67, 3.892], [3.44, 6.387, 6.535], [8.743, 5.877, 6.034], [1.684, 3.622, 7.298], [1.828, 4.228, 4.207], [0.289, 10.235, 1.859], [4.964, 9.582, 1.24]]}}, "run_times": ["melt and quench on the learned potential PET-MAD-S 1.6 (with VASP's single points, to correct its pressure), 6 runs (99 to 102 atoms): 6,514 to 7,518 s each on 4 vCPUs (AMD EPYC).", "r²SCAN+rVV10 relaxation in VASP, 6 runs (99 to 102 atoms): 287 to 1,110 s each on 16 vCPUs (AMD EPYC, Intel Xeon).", "r²SCAN response to a field in VASP, 4 runs (99 to 102 atoms): 1,153 to 2,102 s each on 16 vCPUs (AMD EPYC, Intel Xeon).", "r²SCAN+rVV10 force constants in VASP, 4 runs (99 to 102 atoms): 569 to 837 s each on 16 vCPUs (AMD EPYC, Intel Xeon).", "r²SCAN+rVV10 elastic constants in VASP, 6 runs (99 to 102 atoms): 693 to 1,354 s each on 16 vCPUs (AMD EPYC, Intel Xeon).", "HSE06 levels in VASP, 4 runs (99 to 102 atoms): 165 to 218 s each on 16 vCPUs (Intel Xeon).", "r²SCAN optical spectrum in VASP, 4 runs (99 to 102 atoms): 631 to 1,020 s each on 16 vCPUs (AMD EPYC, Intel Xeon)."]}